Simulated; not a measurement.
{"formula": "C8H10FN3O5", "space_group": "P2_1", "property": "refractive index and optical absorption", "method": {"name": "r²SCAN+rVV10 by independent particles, moved to HSE06's gap, without excitons, local fields, phonons or spin–orbit coupling", "program": "dft", "known_error": "In our tests on three crystals of molecules or rare-gas atoms the refractive index was 6 to 9% too high, partly because their relaxed cells are denser than the measured ones."}, "notes": ["Local fields, which are strong in a molecule or a molecular ion, would lower the index most along its bonds, and can halve the birefringence, though they hardly changed a carbonate's.", "The onsets rest on HSE06's gap, which is too narrow in such crystals, and leave out excitons, which lower a real edge and so take back much of that error, or reverse it. In our two tests, that gap lay 0.3 and 0.4 eV above the measured edge of absorption.", "Coordinates of k are in the reciprocal axes of the conventional cell.", "The remaining notes are on the crystal's structure and ground state.", "In a crystal of molecules, the gap in r²SCAN+rVV10 was typically 35 to 45% narrower than by G₀W₀ in our tests."], "structure": {"cell": {"a": 4.734, "b": 10.743, "c": 9.391, "beta": 98.61}, "sites": [["C", "2a", 0.1122, 0, 0.366], ["C", "2a", 0.1643, 0.028, 0.8904], ["C", "2a", 0.1967, 0.0948, 0.2604], ["C", "2a", 0.2517, 0.402, 0.2016], ["C", "2a", 0.253, 0.3647, 0.0524], ["C", "2a", 0.243, 0.772, 0.3858], ["C", "2a", 0.3382, 0.0184, 0.1527], ["C", "2a", 0.3478, 0.9024, 0.3667], ["H", "2a", 0.0075, 0.5065, 0.323], ["H", "2a", 0.0949, 0.4599, 0.6777], ["H", "2a", 0.0564, 0.7538, 0.3042], ["H", "2a", 0.179, 0.7641, 0.4923], ["H", "2a", 0.2624, 0.1002, 0.5341], ["H", "2a", 0.3503, 0.1617, 0.3152], ["H", "2a", 0.4139, 0.3001, 0.0266], ["H", "2a", 0.4996, 0.175, 0.7206], ["H", "2a", 0.5086, 0.0687, 0.1117], ["H", "2a", 0.4726, 0.424, 0.5493], ["O", "2a", 0.0888, 0.0511, 0.5019], ["O", "2a", 0.3517, 0.1028, 0.8725], ["O", "2a", 0.4255, 0.3667, 0.3028], ["O", "2a", 0.4462, 0.9118, 0.2277], ["O", "2a", 0.4578, 0.681, 0.3773], ["N", "2a", 0.0304, 0.4817, 0.2191], ["N", "2a", 0.0685, 0.403, 0.9472], ["N", "2a", 0.1351, 0.9826, 0.0256], ["F", "2a", 0.0353, 0.6632, 0.8074]], "relaxed_in": "r²SCAN+rVV10", "starting_structure": "a measured one from the Crystallography Open Database"}, "values": {"refractive_index_at_long_wavelengths": 1.65, "electronic_permittivity": 2.71, "refractive_index_at_589_nm": 1.67, "refractive_index_at_589_nm_by_polarisation": {"along b": 1.61, "at 39° from a": 1.62, "at 48° from c": 1.78}, "birefringence_at_long_wavelengths": 0.142, "birefringence_at_589_nm": 0.161, "abbe_number": 35, "onset_of_direct_absorption_at_1_per_μm_eV": 4.57, "onset_above_band_gap_eV": 0.01, "onset_of_direct_absorption_at_10_per_μm_eV": 4.7, "direct_absorption_at_589_nm_per_μm": 0, "efficiency_of_an_ideal_solar_cell_0.5_μm_thick_by_direct_absorption_percent": 0.0}, "ground_state": {"method": "r²SCAN+rVV10", "program": "dft", "energy_above_hull_meV_per_atom": 286, "magnetic_order": "none"}, "notes_on_the_results": {"notes": ["Every transition is moved up by 1.20 eV, which makes the least direct gap 4.56 eV, as in HSE06. That is also its band gap.", "The transition across r²SCAN+rVV10's least direct gap, at the zone-boundary point k = (0.5, 0, −0.5), is forbidden or nearly so: its Kane energy 2|p|²/m is under 0.01 eV. The first transition at that point whose mean Kane energy is 1 eV or more lies 2.89 eV higher.", "Some polarisation reaches 1 per μm at 4.56 eV, and at 4.70 eV all of them do, a spread of 0.14 eV. The first polarisation lies at 44° from a and the last at 33° from c, 87° apart.", "Up to 12 eV, the mean ε₂, smoothed by 0.1 eV, has 5 peaks, of which the lowest in energy and the most prominent are 1.6 at 4.8 eV, 1.5 at 5.4 eV, 2.0 at 7.6 eV and 1.2 at 8.7 eV.", "The remaining notes are on the crystal's structure and ground state.", "Its volume ends 7% smaller than in the measured structure from which it began. The calculation leaves out thermal and zero-point expansion."]}, "run_times": {"this_property": ["HSE06 single point with band energies (54 atoms, 12 k-points, bands at 8 k-points): 27 s on 16 vCPUs (AMD EPYC).", "r²SCAN+rVV10 single point with independent-particle optics (54 atoms, 40 k-points, 20-point k-mesh for the optics, 215 bands, k·p interpolation between the k-points): 39 s on 16 vCPUs (AMD EPYC).", "r²SCAN+rVV10 single point with independent-particle optics (54 atoms, 40 k-points, 1 k-point for the optics, 73 empty bands): 22 s on 16 vCPUs (AMD EPYC).", "Together these used 23 vCPU-minutes."]}}